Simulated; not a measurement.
{"formula": "GdTi6Sn4", "space_group": "R-3m", "property": "magnetic ground state among collinear orders", "method": {"name": "r²SCAN", "program": "dft", "known_error": "On compounds whose moments are Gd's in our tests, it told rightly whether a magnet has a net moment or is an antiferromagnet in 74 of 88, and gave a net moment to 14 of the 68 antiferromagnets. Its competing phases and elements may have used one too. Put on one zero, their energies agreed within 0.13 meV per atom in nine of ten, but about one magnetic run in fifty ended in another state."}, "notes": ["The moments are spins alone, and a site's is that within a sphere whose radius is about 0.4 of its atom's shortest bond.", "A label such as Sn1 counts that element's sites, in the structure's order.", "The values with spin–orbit coupling rest on a further run, with no atom moved and the spins started along c. All the others leave it out.", "The polarisation is averaged over about 0.1 eV.", "r²SCAN can give a metal moments that are too large, or that the real one lacks, and can choose the wrong order."], "caution": "Some of these results are doubtful; see the notes after them.", "values": {"magnetic_order": "ferrimagnetic", "kind_of_order_is_decided_in_this_method": false, "net_moment_μB_per_formula_unit": 0.53, "magnetisation_T": 0.028, "site_moments_μB": {"Gd": 7.15, "Ti": -0.9, "Sn1": 0.05, "Sn2": 0.05}, "spin_polarisation_at_fermi_level_percent": 39, "with_spin_orbit": {"sizes_of_spin_moments_μB": {"Gd": 7.12, "Ti": 0.9}, "net_spin_moment_μB_per_formula_unit": 0.52}, "without_it_on_the_same_k_points": {"sizes_of_spin_moments_μB": {"Gd": 7.15, "Ti": 0.9}, "net_spin_moment_μB_per_formula_unit": 0.55}, "list_of_orders": [{"order": "the ground state's order (spins opposed in none of the Ti–Ti pairs at 3.01 Å, none at 3.28 Å and all of the Gd–Ti pairs at 3.77 Å)", "energy_meV_per_magnetic_atom": -12.6}, {"order": "spins opposed in none of the Ti–Ti pairs at 3.01 Å, all at 3.28 Å and all of the Gd–Ti pairs at 3.77 Å", "energy_meV_per_magnetic_atom": -8.5}, {"order": "parallel spins", "energy_meV_per_magnetic_atom": 0}]}, "structure": {"cell": {"a": 5.816, "c": 22.916}, "sites": [["Gd", "3a", 0, 0, 0], ["Ti", "18h", 0.1606, 0.8394, 0.4379], ["Sn", "6c", 0, 0, 0.1292], ["Sn", "6c", 0, 0, 0.3319]], "relaxed_in": "r²SCAN", "starting_structure": "a calculated one from the Open Quantum Materials Database"}, "ground_state": {"method": "r²SCAN", "program": "dft", "energy_above_hull_meV_per_atom": 0}, "notes_on_the_results": {"notes": ["A first run with spin–orbit coupling lost most or all of the spin moments, or their order. So the values with the coupling are from a repeat from larger moments, which ended with a free energy 439.2 meV per atom lower. The first runs, with the coupling and without it, were on the DFT code, and the repeats on 0.2.0.", "By their coarse meshes of k-points, the list's energies can be several meV off.", "The magnetic order is undecided, since the lowest states are too close to rank with confidence. One of them has opposed spins and no net moment, and the values are for another. Spins are parallel out to 3.28 Å, and opposed in all of the Gd–Ti pairs at 3.77 Å and in none of the Ti–Ti pairs at 4.31 Å.", "This is the lowest state found from 18 collinear starts. The list's distances and energies, per Gd or Ti atom, are from rougher runs with fewer k-points, on the structure relaxed from parallel spins. With the two compared states relaxed and with the full k-points, this state lies 13.2 meV per Gd or Ti atom below parallel spins. The list leaves out further states, from +9.5 up."]}}